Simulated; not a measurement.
{"step": "SiHBr* → SiBr* + H*", "face": "C54-TiSi₂(111)", "about": "Part of a network of reactions for the thermal atomic layer deposition of TiSi2 on itself. The slab was cut from the crystal at rev-vdW-DF2's lattice (a = 4.805, b = 8.267, c = 8.541 Å), and is 6.9 Å thick, with its lowest 42% of atoms held and Si outermost. In rev-vdW-DF2 it had the lowest surface energy of 26 endings of 9 low-index faces that aren't polar, each in its smallest cell, at chemical potentials midway between those of the film's equilibria with its two neighbouring solids. In rev-vdW-DF2's tests of this slab with Cl, CO and an adatom, a finer k-mesh than the energies' moved an energy of adsorption by up to 0.01 eV (1.1%), a wider cell (where the site was the same) by 0.006 eV (0.5%), and more held layers by 0.04 eV (3.5%), where the percentages are of those energies' mean size. The film is taken to be this form of the crystal, though it may grow in another, or be amorphous.", "method": "Plane-wave PAW DFT in our DFT code. rev-vdW-DF2 made the structures and vibrations, from starts that learned potentials proposed, and r²SCAN+rVV10, optB88-vdW and RPBE are single points on those structures. optB88-vdW is close kin to rev-vdW-DF2, so their agreement shows little, and RPBE has no dispersion, so it binds large fragments too weakly. A star marks what is adsorbed. Each fragment is alone in its cell on a clean face, where a film that grows is crowded and rough. Energies are electronic, with no zero-point energy unless they say so. The slab is Ti24Si48, with its lowest 30 atoms held, in a cell of 1.36 nm² by 22.5 Å, with a dipole correction. Its k-mesh is 2×2 shifted for structures and 3×3 for energies, which are extrapolated from a Gaussian smearing of 0.2 eV. Each energy had a search for lower electronic states. rev-vdW-DF2's also tested for a magnet, and the other methods have spin only where it found one. Wavenumbers are with the slab held still, so by the reduced mass the stretch of a bond to one of its atoms is too low, by up to about half where that atom is much the lighter. Reactants and products are each at their lowest found, and apart, from runs that aren't among those timed here. Atoms count as bonded within 1.22 times the sum of their covalent radii plus 0.1 Å, and hollows of different stacking aren't told apart.", "search": "The learned potential PET-MAD began 18 scans and 40 guesses with the bonds half made, and refined the lowest, which it also tried at 24 other places. Another learned potential climbed from 32 copies of the lowest tops. DFT tried 3 of the lowest paths, and a lower one may exist. Moves between sites and conformers are taken to be faster than the step. One calculator jumped between all these structures, which is the likely cause of any warning on its trajectory's energy.", "known_errors": ["Against 15 barriers of small molecules on Ru, Rh, Ir and NiAl, derived from measurements (three are those of functionals that match molecular beams, one of them RPBE), the mean absolute error was 0.41 eV (46% of the mean size) in rev-vdW-DF2, 0.50 (55%) in r²SCAN+rVV10, 0.35 (39%) in optB88-vdW and 0.16 (18%) in RPBE. On average rev-vdW-DF2 put the 7 from the gas 0.56 eV (77%) too low, the 5 splittings on the surface 0.29 eV (31%) too low and the 3 recombinations 0.28 eV (22%) too high. In rev-vdW-DF2, 29 differences between them of over 0.2 eV (0.87 on average) were 58% off, and 86% had the right sign. So rev-vdW-DF2 missed our pass mark (0.2 eV and 25%, with differences under 50% off and 85% right in sign). RPBE met it. Trends between faces are barely tested. No measured case had a halogen, a precursor or a large ligand, or was on Mo or a silicide.", "A random 162 steps were searched again on PET-MAD alone, about three times as hard and from another seed. In rev-vdW-DF2 its top was over 0.1 eV lower (about 14% of a typical barrier) in 24, and that much higher in 11. Only 10 of the lower ones were converged saddles that lead to the products, and those were at most 0.5 eV lower.", "As a test of the program alone, VASP made r²SCAN+rVV10 single points on the same structures for 1099 steps of smaller fragments without spin. Its barriers differed from our DFT code's by a mean 0.004 eV (0.6% of their mean size), and by at most 0.03."], "outcome": "The top is a saddle that was converged on DFT's forces, with a negative curvature along its mode. DFT relaxations from its two sides gave the structures before and after it. Those could stop at 0.05 eV/Å, so either may be a shelf and no true minimum.", "top_above_the_reactants_eV": {"rev-vdW-DF2": 0.51, "r²SCAN+rVV10": 0.64, "optB88-vdW": 0.63, "RPBE": 0.69, "range": "0.18 eV, 29% of their mean size (0.13 eV without RPBE)"}, "reaction_energy_eV": {"rev-vdW-DF2": 0.03, "r²SCAN+rVV10": 0.11, "optB88-vdW": 0.13, "RPBE": 0.2, "range": "0.17 eV, 145% of their mean size (0.10 eV without RPBE)", "signs": "too near zero to tell"}, "rates": {"about": "By transition-state theory, at kT/h over the highest in free energy of the top and the two sides, with no tunnelling, diffusion or count of equivalent paths. Where two fragments meet, a constant is per site, and is to be multiplied by both coverages. The adsorbate's atoms vibrate harmonically on a rigid slab, with imaginary modes and those under 50 cm⁻¹ raised to that, which understates the entropy of what is loosely bound.", "°C": [200, 300, 400], "forward": {"rev-vdW-DF2_zero_point_change_to_the_top_eV": -0.08, "rev-vdW-DF2_prefactor_over_the_top_at_300_°C_per_s": "6.8e+12", "log10_rate_constant_per_s": {"rev-vdW-DF2": [8.3, 9.1, 9.7], "r²SCAN+rVV10": [6.9, 7.9, 8.7], "optB88-vdW": [7.0, 8.1, 8.8], "RPBE": [6.2, 7.4, 8.3], "range": [2.1, 1.7, 1.4], "range_without_RPBE": [1.4, 1.2, 1.0]}}, "backward": {"rev-vdW-DF2_zero_point_change_to_the_top_eV": -0.06, "rev-vdW-DF2_prefactor_over_the_top_at_300_°C_per_s": "1.1e+13", "log10_rate_constant_per_s": {"rev-vdW-DF2": [8.5, 9.4, 10.0], "r²SCAN+rVV10": [8.0, 8.9, 9.6], "optB88-vdW": [8.4, 9.3, 9.9], "RPBE": [8.4, 9.3, 9.9], "range": [0.5, 0.5, 0.4], "range_without_RPBE": [0.5, 0.5, 0.4]}}}, "in_rev-vdW-DF2": {"apart": {"SiHBr*": "Si to 2 Si and 1 Ti", "H*": "H to 1 Si and 1 Ti", "SiBr*": "Si to 3 Si and 2 Ti"}, "along_the_path": {"before": {"eV_against_the_top_on_the_structures_mesh": -0.19, "parting_Si1–H2_Å": 1.66, "bonded": "Si to 3 Si and 2 Ti; H to 1 Ti"}, "top": {"eV_against_the_top_on_the_structures_mesh": 0.0, "parting_Si1–H2_Å": 2.32, "bonded": "Si to 3 Si and 2 Ti; H to 1 Ti"}, "after": {"eV_against_the_top_on_the_structures_mesh": -0.45, "parting_Si1–H2_Å": 3.34, "bonded": "Si to 3 Si and 2 Ti; H to 1 Si and 1 Ti"}}, "at_the_top": {"bonds_to_the_slab_Å": {"Si1–Si(s)": [2.36, 2.59, 2.83], "Si1–Ti(s)": [2.52, 2.62], "H2–Ti(s)": [1.78]}, "own_bonds_Å": {"Si1–Br3": 2.24}, "bader_charge_e": -0.63, "bader_charges_e": {"Si1": 0.37, "H2": -0.36, "Br3": -0.64}, "work_function_eV": {"clean": 4.68, "with_it": 4.78}, "d_band_centre_of_the_bonded_atoms_when_clean_eV": 1.08, "largest_move_of_a_slab_atom_Å": 0.69, "wavenumbers_cm-1": "440i 41 46 126 211 258 395 449 1465", "structure_Å": "Si1 0.00 0.00 0.54; H2 2.30 0.09 0.80; Br3 -0.39 0.57 2.68; Ti(s) -0.93 0.81 -1.77; Ti(s) 2.03 0.00 -0.96; Si(s) 0.91 2.40 -0.64; Si(s) -1.79 -1.43 -0.68; Si(s) 0.69 -2.21 0.11"}}, "run_times": ["a search for a fragment's poses with the learned potential PET-MAD (75 atoms): 84 s on 16 vCPUs (AMD EPYC).", "a search for a step's saddles with the learned potential PET-MAD (75 atoms): 629 s on 16 vCPUs (AMD EPYC).", "rev-vdW-DF2 search for a saddle and its ends in our DFT code, with the learned potential PET-MAD choosing the steps, 2 runs (75 atoms): 280 to 861 s each on 16 vCPUs (AMD EPYC).", "rev-vdW-DF2 relaxation of a slab in our DFT code (72 atoms): 25 s on 16 vCPUs (AMD EPYC).", "rev-vdW-DF2 single point on a slab in our DFT code, with a search for lower electronic states, 3 runs (72 to 75 atoms): 15 to 258 s each on 16 vCPUs (AMD EPYC).", "r²SCAN+rVV10 single point on a slab in our DFT code, with a search for lower electronic states, 2 runs (72 to 75 atoms): 68 to 138 s each on 16 vCPUs (AMD EPYC).", "optB88-vdW single point on a slab in our DFT code, with a search for lower electronic states, 2 runs (72 to 75 atoms): 23 to 42 s each on 16 vCPUs (AMD EPYC).", "RPBE single point on a slab in our DFT code, with a search for lower electronic states, 2 runs (72 to 75 atoms): 31 to 39 s each on 16 vCPUs (AMD EPYC).", "searches for saddles and their ends with a learned potential, and not DFT (75 atoms): 20 s on one shared H100.", "rev-vdW-DF2 force constants of an adsorbate by finite differences in our DFT code (75 atoms): 229 s on 16 vCPUs (AMD EPYC)."]}